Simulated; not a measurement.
{"formula": "NbO2", "space_group": "I4_1/a", "property": "Seebeck coefficient against doping and temperature", "of": {"carriers": "electrons"}, "method": {"name": "Boltzmann equation at a constant relaxation time, on HSE06's bands with spin–orbit coupling, as our own script fitted them to its levels and r²SCAN's", "program": "The DFT code and BoltzTraP2 26.3.1", "known_error": "In our tests on 16 doped crystals with gaps under 1 eV in r²SCAN, it missed 66 measured coefficients by 20 μV/K in the median, and nine in ten by under 70."}, "notes": ["BoltzTraP2 interpolated the bands from 93 k-points that symmetry leaves distinct, and misses further points near the edges by about 4 meV.", "Each mass is that of one parabolic band with as many electrons and the same conductivity or Seebeck coefficient. Those are of the electrons alone, and count the undoped crystal's own among them.", "The values without an axis are for grains of all orientations side by side.", "While one sign of carrier conducts, the coefficient depends on how the relaxation time changes with energy, and not on its length. The second set of values has scattering in proportion to the density of states, which in doped crystals missed measurements by more, nearly always falling short, and sometimes had the wrong sign.", "Doping only moves the Fermi level in the static crystal's bands, which is crude at 10²¹ per cm³. Phonon drag and polarons are left out, and whether the crystal can be so doped or so heated isn't calculated."], "caution": "Some of these results are doubtful; see the notes after them.", "values": {"net_doping_per_cm3": [1e+18, 1e+19, 1e+20, 1e+21], "seebeck_coefficient_microvolt_per_K": {"300 K": [-703, -505, -311, -143], "600 K": [-783, -585, -387, -191], "900 K": [-797, -612, -414, -214]}, "seebeck_coefficient_with_scattering_by_density_of_states_microvolt_per_K": {"300 K": [-627, -429, -238, -100], "600 K": [-736, -538, -342, -160], "900 K": [-774, -585, -387, -194]}, "seebeck_coefficient_by_axis_microvolt_per_K": {"a": {"300 K": [-701, -503, -310, -142], "600 K": [-781, -582, -384, -189], "900 K": [-798, -611, -412, -213]}, "c": {"300 K": [-707, -510, -316, -146], "600 K": [-790, -591, -393, -198], "900 K": [-796, -615, -417, -216]}}, "conductivity_over_relaxation_time_1e18_per_ohm_m_s": {"300 K": [0.013, 0.13, 1.3, 12], "600 K": [0.011, 0.11, 1.1, 11], "900 K": [0.0099, 0.097, 0.96, 9.2]}, "conductivity_over_relaxation_time_by_axis_1e18_per_ohm_m_s": {"a": {"300 K": [0.014, 0.14, 1.4, 13], "600 K": [0.012, 0.12, 1.2, 12], "900 K": [0.011, 0.1, 1.0, 9.9]}, "c": {"300 K": [0.0099, 0.099, 0.98, 9.5], "600 K": [0.0091, 0.091, 0.91, 8.8], "900 K": [0.0082, 0.08, 0.79, 7.6]}}, "undoped_seebeck_coefficient_microvolt_per_K": {"900 K": -554}, "undoped_seebeck_coefficient_with_scattering_by_density_of_states_microvolt_per_K": {"900 K": -672}, "undoped_seebeck_coefficient_by_axis_microvolt_per_K": {"a": {"900 K": -600}, "c": {"900 K": -447}}, "undoped_conductivity_over_relaxation_time_1e18_per_ohm_m_s": {"900 K": 0.0018}, "undoped_conductivity_over_relaxation_time_by_axis_1e18_per_ohm_m_s": {"a": {"900 K": 0.0019}, "c": {"900 K": 0.0016}}, "undoped_carriers_of_each_sign_per_cm3": {"900 K": 1.5e+17}, "fermi_level_above_the_conduction_band_bottom_eV": {"300 K": [-0.15, -0.08, -0.02, 0.06], "600 K": [-0.35, -0.23, -0.11, 0.02], "900 K": [-0.57, -0.4, -0.22, -0.02]}, "conductivity_mass_in_electron_masses": {"300 K": [2.2, 2.2, 2.2, 2.3], "600 K": [2.5, 2.5, 2.5, 2.6], "900 K": [2.9, 2.9, 2.9, 3.1]}, "seebeck_mass_in_electron_masses": {"300 K": [5.1, 5.1, 5.2, 5.7], "600 K": [4.7, 4.7, 4.7, 4.4], "900 K": [3.9, 3.9, 3.9, 3.6]}, "highest_power_factor_over_relaxation_time_1e10_W_per_m_K2_s": {"300 K": 25, "600 K": 39, "900 K": 42}, "doping_at_that_power_factor_per_cm3": {"300 K": 1e+21, "600 K": 1e+21, "900 K": 1e+21}, "seebeck_coefficient_at_that_power_factor_microvolt_per_K": {"300 K": -143, "600 K": -191, "900 K": -214}, "gap_of_these_bands_eV": 1.49}, "structure": {"origin_choice": 2, "cell": {"a": 13.728, "c": 5.99}, "sites": [["Nb", "16f", 0.1139, 0.1244, 0.4736], ["Nb", "16f", 0.1251, 0.3845, 0.2206], ["O", "16f", 0.0127, 0.3742, 0.9897], ["O", "16f", 0.0259, 0.3757, 0.5032], ["O", "16f", 0.1251, 0.0129, 0.2572], ["O", "16f", 0.125, 0.0238, 0.7486]], "relaxed_in": "r²SCAN", "starting_structure": "a measured one from the Crystallography Open Database"}, "ground_state": {"method": "r²SCAN", "program": "dft", "energy_above_hull_meV_per_atom": 0, "magnetic_order": "none"}, "notes_on_the_results": {"notes": ["The bands are r²SCAN's, corrected by a fit to HSE06's own levels at 36 k-points. Near the edges the fit misses a point that is left out of it by about 7 meV, on average.", "The bands have a gap of 1.49 eV, against a gap of 0.72 eV in r²SCAN with spin–orbit coupling.", "Within 0.3 eV of their bottom, the conduction bands have minima at the zone-boundary point k = (1, 0, 0) (one valley, shared by 2 bands), at the zone-boundary point k = (1, 0, 0) (one valley, shared by 2 bands, 0.05 eV higher), at a point near k = (0.24, 0.24, 0) (4 valleys, 0.08 eV higher), at a point near k = (0.31, 0, 0) (4 valleys, 0.11 eV higher) and further off at other points. Here k is in the reciprocal axes of the conventional cell. Near the conduction band's bottom the fit misses one of HSE06's own levels by 27 meV, so a valley there may be only the fit's, and the electrons' masses and coefficients may be well off. Valleys with a barrier of under 15 meV between them count as one.", "The undoped crystal's own electrons and holes change the coefficient by 10 μV/K or more up to 10¹⁸ per cm³ at 900 K, and the second set's often at heavier doping and lower temperature too. Those values hang on the gap, and on giving electrons and holes the same relaxation time.", "The undoped values hang on the gap, and the coefficient above all on the assumption that electrons and holes have the same relaxation time. At 300 and 600 K the gap is too wide for the sums to give them.", "The highest power factor is sought among the dopings of 10¹⁷ to 10²¹ per cm³ that give the coefficient the carriers' own sign, and leave the Fermi level within 0.5 eV of the gap. At 300, 600 and 900 K it is still rising at one of those limits.", "The remaining notes are on the crystal's structure and ground state.", "At its size, the gap in r²SCAN is typically 20 to 40% too narrow, by our tests, and can be under half the real one."]}, "run_times": {"this_property": ["r²SCAN+SOC single point with band energies, 8 runs (48 atoms, 45 k-points): from 3.0 min (bands at 6 k-points) to 14 min (bands at 27 k-points) on 16 vCPUs (AMD EPYC), summing to 60 min.", "Gaussian-process model of a hybrid's correction to the bands, 3 runs: 1 to 2 s each on 4 vCPUs (Intel Xeon), summing to 4 s.", "HSE06+SOC single point with band energies, 5 runs (48 atoms, 3×3×3 k-mesh, bands at 6 k-points, light settings): 26 to 54 min each on 16 vCPUs, summing to 2.7 h.", "BoltzTraP2, band interpolation and Boltzmann transport (48 atoms, 20 bands, 93 irreducible k-points): 4 s on 4 vCPUs (Intel Xeon).", "BoltzTraP2, band interpolation and search for valleys (48 atoms, 20 bands, 93 irreducible k-points): 3 s on 4 vCPUs (Intel Xeon).", "Together these used 60 vCPU-hours."]}}